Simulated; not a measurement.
{"formula": "BaSrSn", "space_group": "Pnma", "property": "surface energy and band edges", "of": {"face": "(1 0 0)", "termination": "Ba, with Sr at 1.12 Å beneath it as cut"}, "method": {"name": "r²SCAN on a slab, with HSE06 for the band edges that are marked so", "program": "dft", "known_error": "In our tests on ten faces, ionisation energies were on average 0.4 eV off in HSE06 and 0.8 in r²SCAN, and up to 1.1 and 1.7 too low (MgO), and seven faces' affinities 0.3 and 0.4 eV off on average, and up to 0.9 and 1.2; the surface energy is untested."}, "notes": ["The slab is bare and stoichiometric. A learned potential (PET-OMat) chose its cut and starting positions, from which r²SCAN relaxed it, with its middle held. A reconstruction may have been missed.", "The values leave out spin–orbit coupling."], "caution": "The crystal's structure or ground state is in some doubt; see the notes after the results.", "values": {"surface_energy_J_per_m2": 0.52, "ionisation_energy_eV": 1.97, "electron_affinity_eV": 1.66, "ionisation_energy_hse06_eV": 2.1, "electron_affinity_hse06_eV": 1.65, "gap_at_face_eV": 0.31, "tensile_surface_stress_averaged_over_directions_N_per_m": 0.8, "outer_atoms_move_out_from_slab_middle_A": {"Ba": -0.32}}, "structure": {"cell": {"a": 8.955, "b": 5.484, "c": 10.153}, "sites": [["Ba", "4c", 0.0228, 0.25, 0.1797], ["Sr", "4c", 0.1474, 0.25, 0.5754], ["Sn", "4c", 0.2643, 0.25, 0.8944]], "relaxed_in": "r²SCAN", "starting_structure": "a calculated one from the Alexandria database", "slab": {"atoms": 36, "thickness_A": 26.9, "surface_cell": {"a": 5.48, "b": 10.15, "gamma": 90.0}}}, "ground_state": {"method": "r²SCAN", "program": "dft", "energy_above_hull_meV_per_atom": 0, "magnetic_order": "none"}, "notes_on_the_results": {"notes": ["The cut breaks 7.2 Ba–Sn (3.83 Å) and 3.6 Sr–Sn (3.44 Å) bonds per nm², besides 10.8 Ba–Sr (4.00 to 4.24 Å) and 3.6 Sr–Sr (4.10 Å) contacts, for the two new faces together.", "The remaining notes are on the crystal's structure and ground state.", "In r²SCAN, a gap as narrow as this crystal's is often half the real one, or less."]}, "run_times": {"this_property": ["The learned potential PET-OMat, first guess at the structure, which DFT may not use (12 atoms): 6 s on 4 vCPUs (AMD EPYC).", "The learned potential PET-OMat, screening and relaxations of candidate slabs, 3 runs (at most 128 atoms): from 34 s (1 face) to 3.0 min (13 faces) on 16 vCPUs (Intel Xeon), summing to 4.1 min.", "r²SCAN relaxation in a fixed cell, 6 runs (cell with vacuum): from 26 s to 38 s (both of those: 24 atoms, 15 k-points, 5 steps) on 16 vCPUs (Intel Xeon), summing to 3.1 min.", "r²SCAN single point, 6 runs (cell with vacuum): from 22 s (36 atoms, 18 k-points) to 51 s (36 atoms, 24 k-points) on 16 vCPUs (Intel Xeon), summing to 3.0 min.", "r²SCAN single point, 6 runs: from 29 s (12 atoms, 72 k-points) to 41 s (24 atoms, 6 k-points, cell with vacuum) on 4 vCPUs (Intel Xeon), summing to 3.6 min.", "r²SCAN single point with band energies, 3 runs (36 atoms, cell with vacuum): from 60 s (18 k-points, bands at 18 k-points) to 91 s (24 k-points, bands at 22 k-points) on 16 vCPUs (Intel Xeon), summing to 4.0 min.", "r²SCAN single point with band energies, 2 runs (12 atoms, bands at 1 k-point): 22 s (54 k-points) and 25 s (45 k-points) on 4 vCPUs (Intel Xeon).", "HSE06 single point with band energies (12 atoms, 45 k-points, bands at 3 k-points): 19 s on 32 vCPUs (Intel Xeon).", "HSE06 single point, 3 runs (24 atoms, 6 k-points, cell with vacuum): 77 to 93 s each on 16 vCPUs (Intel Xeon), summing to 4.2 min.", "Together these used 5.4 vCPU-hours.", "These runs were for 3 cuts of its faces together."]}}